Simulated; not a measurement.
{"formula": "Mg2Ga2S5", "space_group": "P-3m1", "property": "infrared spectrum", "method": {"name": "r²SCAN+rVV10, from the harmonic vibrations at Γ and the Born charges, with the response to a field in r²SCAN", "program": "dft", "known_error": "In our tests of r²SCAN on 200 measured infrared and Raman lines of 41 crystals, half of the frequencies were within 1.6% and nine in ten within 7%, soft ones worst, but no intensity was compared with a measurement."}, "notes": ["By symmetry, the optical modes are 4A1g + 4Eg, seen in Raman spectra alone; and 4A2u + 4Eu, seen in infrared spectra alone.", "Only a few kinds of bond are examined in naming a mode's motion, so it may also stretch others.", "The lines are at their harmonic, transverse frequencies. Stability away from Γ wasn't calculated. Intensities are areas, averaged over directions and for a mole of the formula as it's written. A relative one has the largest as 100, and is null where symmetry forbids the line. Brackets give the direction of the field that is absorbed. Only the main shares of the kinetic energy are given.", "The remaining notes are on the crystal's structure and ground state.", "The gap in r²SCAN+rVV10 is typically 20 to 30% too narrow, by our tests."], "structure": {"cell": {"a": 3.691, "c": 15.213}, "sites": [["Mg", "2d", "1/3", "2/3", 0.0993], ["Ga", "2d", "1/3", "2/3", 0.6693], ["S", "1a", 0, 0, 0], ["S", "2d", "1/3", "2/3", 0.3957], ["S", "2d", "1/3", "2/3", 0.8126]], "relaxed_in": "r²SCAN+rVV10", "starting_structure": "a calculated one from the Materials Project"}, "values": {"infrared_active_lines": 8, "strongest_line_cm-1": 276, "its_intensity_km_per_mol": 1802, "total_intensity_km_per_mol": 3491, "highest_polar_longitudinal_frequency_cm-1": 472, "lines": [{"frequency_cm-1": 42, "symmetry": "Eg", "relative_intensity": null, "raman_active": true, "kinetic_energy": "Ga 68%, S 31%"}, {"frequency_cm-1": 61, "symmetry": "Eu (⊥ c)", "relative_intensity": 0, "raman_active": false, "kinetic_energy": "S 47%, Ga 30%, Mg 23%"}, {"frequency_cm-1": 92, "symmetry": "A1g", "relative_intensity": null, "raman_active": true, "kinetic_energy": "Ga 53%, S 43%"}, {"frequency_cm-1": 104, "symmetry": "Eg", "relative_intensity": null, "raman_active": true, "kinetic_energy": "S 63%, Mg 34%"}, {"frequency_cm-1": 172, "symmetry": "Eu (⊥ c)", "relative_intensity": 4, "raman_active": false, "kinetic_energy": "S 99%"}, {"frequency_cm-1": 196, "symmetry": "A2u (∥ c)", "relative_intensity": 0, "raman_active": false, "kinetic_energy": "S 60%, Mg 29%"}, {"frequency_cm-1": 276, "symmetry": "Eu (⊥ c)", "relative_intensity": 100, "raman_active": false, "kinetic_energy": "S 66%, Ga 28%", "motion": "stretches Ga–S"}, {"frequency_cm-1": 276, "symmetry": "Eg", "relative_intensity": null, "raman_active": true, "kinetic_energy": "S 46%, Mg 41%"}, {"frequency_cm-1": 278, "symmetry": "Eg", "relative_intensity": null, "raman_active": true, "kinetic_energy": "S 59%, Mg 24%, Ga 16%", "motion": "stretches Ga–S"}, {"frequency_cm-1": 280, "symmetry": "Eu (⊥ c)", "relative_intensity": 36, "raman_active": false, "kinetic_energy": "Mg 56%, S 42%"}, {"frequency_cm-1": 293, "symmetry": "A1g", "relative_intensity": null, "raman_active": true, "kinetic_energy": "S 76%, Mg 20%"}, {"frequency_cm-1": 293, "symmetry": "A2u (∥ c)", "relative_intensity": 13, "raman_active": false, "kinetic_energy": "S 77%, Ga 20%"}, {"frequency_cm-1": 350, "symmetry": "A1g", "relative_intensity": null, "raman_active": true, "kinetic_energy": "Mg 67%, Ga 21%"}, {"frequency_cm-1": 356, "symmetry": "A2u (∥ c)", "relative_intensity": 19, "raman_active": false, "kinetic_energy": "Mg 53%, S 42%"}, {"frequency_cm-1": 441, "symmetry": "A2u (∥ c)", "relative_intensity": 20, "raman_active": false, "kinetic_energy": "S 75%, Ga 25%", "motion": "stretches Ga–S"}, {"frequency_cm-1": 473, "symmetry": "A1g", "relative_intensity": null, "raman_active": true, "kinetic_energy": "S 68%, Ga 22%", "motion": "stretches Ga–S"}]}, "ground_state": {"method": "r²SCAN+rVV10", "program": "dft", "energy_above_hull_meV_per_atom": 8, "magnetic_order": "none"}, "notes_on_the_results": {"notes": ["The Born charges, as means over directions and each element's atoms, are 2.21 for Mg, 2.54 for Ga and −1.90 for S. A line's dipole needn't follow from the mean Born charges, since their principal values run from −2.40 to −0.97 for S."]}, "run_times": {"this_property": ["r²SCAN+rVV10 finite-difference Γ-point phonons with their ground state (9 atoms, 144 k-points): 1.9 min on 4 vCPUs (Intel Xeon Platinum 8259CL).", "r²SCAN DFPT permittivity and Born charges with their ground state (9 atoms, 144 k-points, further k-points of its own for the field's response): 52 s on 4 vCPUs (Intel Xeon 6975P-C).", "Together these used 11 vCPU-minutes."]}}